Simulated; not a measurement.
{"formula": "PbZrO3", "space_group": "Pba2", "property": "Seebeck coefficient against doping and temperature", "of": {"carriers": "electrons"}, "method": {"name": "Boltzmann equation at a constant relaxation time, on r²SCAN's bands with spin–orbit coupling", "program": "The DFT code and BoltzTraP2 26.3.1", "known_error": "In our only tests with gaps over 1 eV in r²SCAN, on three oxides and TiCoSb, whose gaps reach 2.2 eV, it fell short of all 14 measured coefficients, typically by a third. Our checks add no k-points between the lines that a note describes, so a value can occasionally be off by several times what they show, above all where many bands cross near an edge, as in a supercell."}, "notes": ["Each mass is that of one parabolic band with as many electrons and the same conductivity or Seebeck coefficient.", "The values without an axis are for grains of all orientations side by side.", "While one sign of carrier conducts, the coefficient depends on how the relaxation time changes with energy, and not on its length. The second set of values has scattering in proportion to the density of states, which in doped crystals missed measurements by more, nearly always falling short, and sometimes had the wrong sign.", "The highest power factor is sought among the dopings of 10¹⁷ to 10²¹ per cm³ that give the coefficient the carriers' own sign, and leave the Fermi level within 0.5 eV of the gap.", "Doping only moves the Fermi level in the static crystal's bands, which is crude at 10²¹ per cm³. Phonon drag and polarons are left out, and whether the crystal can be so doped or so heated isn't calculated.", "The remaining notes are on the crystal's structure and ground state.", "The gap in r²SCAN is typically 20 to 30% too narrow, by our tests.", "With spin–orbit coupling a gap in r²SCAN is usually too narrow, so it needn't be nearer the real one than the gap without."], "values": {"net_doping_per_cm3": [1e+18, 1e+19, 1e+20, 1e+21], "seebeck_coefficient_microvolt_per_K": {"300 K": [-476, -282, -114, -29], "600 K": [-571, -374, -188, -55], "900 K": [-626, -428, -237, -81]}, "seebeck_coefficient_with_scattering_by_density_of_states_microvolt_per_K": {"300 K": [-406, -219, -75, -4], "600 K": [-509, -313, -134, -8], "900 K": [-563, -366, -176, -20]}, "seebeck_coefficient_by_axis_microvolt_per_K": {"a": {"300 K": [-472, -279, -113, -29], "600 K": [-569, -372, -186, -58], "900 K": [-626, -428, -237, -87]}, "b": {"300 K": [-474, -281, -114, -30], "600 K": [-571, -374, -188, -55], "900 K": [-627, -429, -237, -82]}, "c": {"300 K": [-481, -287, -116, -28], "600 K": [-573, -376, -188, -51], "900 K": [-626, -428, -235, -74]}}, "conductivity_over_relaxation_time_1e18_per_ohm_m_s": {"300 K": [0.063, 0.62, 6.1, 45], "600 K": [0.059, 0.59, 5.7, 43], "900 K": [0.054, 0.54, 5.2, 39]}, "conductivity_over_relaxation_time_by_axis_1e18_per_ohm_m_s": {"a": {"300 K": [0.062, 0.61, 5.8, 43], "600 K": [0.057, 0.57, 5.5, 41], "900 K": [0.052, 0.51, 5.0, 37]}, "b": {"300 K": [0.067, 0.67, 6.5, 49], "600 K": [0.063, 0.63, 6.1, 46], "900 K": [0.058, 0.57, 5.6, 42]}, "c": {"300 K": [0.059, 0.59, 5.9, 44], "600 K": [0.057, 0.57, 5.6, 42], "900 K": [0.052, 0.52, 5.1, 37]}}, "fermi_level_above_the_conduction_band_bottom_eV": {"300 K": [-0.07, -0.01, 0.09, 0.35], "600 K": [-0.21, -0.08, 0.06, 0.33], "900 K": [-0.37, -0.19, 0.01, 0.31]}, "conductivity_mass_in_electron_masses": {"300 K": [0.45, 0.45, 0.47, 0.62], "600 K": [0.48, 0.48, 0.49, 0.66], "900 K": [0.52, 0.53, 0.54, 0.73]}, "seebeck_mass_in_electron_masses": {"300 K": [0.87, 0.88, 0.91, 0.96], "600 K": [0.91, 0.92, 0.93, 0.93], "900 K": [0.93, 0.93, 0.94, 0.94]}, "highest_power_factor_over_relaxation_time_1e10_W_per_m_K2_s": {"300 K": 8.0, "600 K": 21, "900 K": 35}, "doping_at_that_power_factor_per_cm3": {"300 K": 7e+19, "600 K": 2e+20, "900 K": 3e+20}, "seebeck_coefficient_at_that_power_factor_microvolt_per_K": {"300 K": -133, "600 K": -139, "900 K": -153}, "gap_of_these_bands_eV": 3.23}, "structure": {"cell": {"a": 5.948, "b": 11.8, "c": 4.185}, "sites": [["Pb", "4c", 0.1912, 0.1344, 0], ["Zr", "4c", 0.2386, 0.3781, 0.4515], ["O", "2a", 0, 0, 0.3893], ["O", "2b", 0, 0.5, 0.4171], ["O", "4c", 0.0307, 0.2394, 0.4129], ["O", "4c", 0.2162, 0.8655, 0.9325]], "relaxed_in": "r²SCAN", "starting_structure": "a calculated one from the Materials Project"}, "ground_state": {"method": "r²SCAN", "program": "dft", "energy_above_hull_meV_per_atom": 37, "magnetic_order": "none"}, "notes_on_the_results": {"notes": ["The bands have a gap of 3.23 eV, against a gap of 3.51 eV without spin–orbit coupling.", "Within 0.3 eV of their bottom, the conduction bands have minima at the zone-boundary point k = (0.5, 0, 0) (one valley, shared by 2 bands) and at the zone-boundary point k = (0, 0, 0.5) (one valley, 0.03 eV higher). Here k is in the reciprocal axes of the conventional cell. Valleys with a barrier of under 15 meV between them count as one. Where two bands cross, the interpolation can make the crossing look like a valley.", "The sums count the calculated bands' states within 1.2 eV of the band edges, with BoltzTraP2's limit on the Fermi function's argument (fd._FD_XMAX) set to 60. For the second set, our script finds the mean squared velocity at each energy in bins of 0.005 meV, on up to eight randomly shifted k-meshes.", "BoltzTraP2 interpolated the bands from 756 k-points that symmetry leaves distinct, and misses further points near the edges by about 1 meV. The crystal's lattice planes lie up to 11.8 Å apart, so each k-point near a band edge was put on a line of 16 across the zone, at right angles to those planes. As a check, the sums were repeated with lines of half as many, and with a Fourier series that is smoother from one line to the next, each time with other random shifts. That changes the given tables of Seebeck coefficients and conductivities by 1% or less, with a coefficient's size taken as at least 86 μV/K and at most 500.", "The remaining notes are on the crystal's structure and ground state.", "The crystal's relaxation began in space group Pba2 with 40 atoms in the primitive cell, and ended within 0.03 Å of a smaller cell in that group."]}, "run_times": {"this_property": ["r²SCAN+SOC single point with band energies, 3 runs (20 atoms, 32 k-points): from 71 s (bands at 36 k-points) to 95 s (bands at 84 k-points) on 16 vCPUs (Intel Xeon), summing to 4.1 min.", "r²SCAN+SOC single point with band energies, 3 runs (20 atoms, 32 k-points, bands at 194 k-points): 5.3 to 11 min each on 16 vCPUs (Intel Xeon), summing to 23 min.", "BoltzTraP2, band interpolation and Boltzmann transport, 3 runs (20 atoms, 32 bands): from 35 s (403 irreducible k-points) to 53 s (756 irreducible k-points) on 4 vCPUs (AMD EPYC), summing to 2.4 min.", "BoltzTraP2, band interpolation and search for valleys (20 atoms, 32 bands, 180 irreducible k-points): 2 s on 4 vCPUs (Intel Xeon).", "Together these used 7.5 vCPU-hours."]}}